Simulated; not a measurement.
{"formula": "LiInF4", "space_group": "Pbcn", "property": "Bader charges", "method": {"name": "r²SCAN, with Bader's analysis of the density", "program": "our DFT code", "known_error": "In our tests on over 100 crystals, our DFT code's and VASP's mean charges of an element differed by 0.01 e in the median, and by about 0.3 e at most, in perchlorates, where our DFT code's match a calculation with all the electrons."}, "notes": ["A Bader charge is not an oxidation state: in a salt it's usually smaller, and in an alloy it also counts how the atoms share the space.", "Our own script averages the atoms' charges, and gives any maximum of the density on a bond between two like atoms of a non-metal or metalloid to those atoms.", "The remaining notes are on the crystal's structure and ground state.", "The gap of a halide in r²SCAN is typically 25 to 35% too narrow, by our tests."], "values": {"mean_charges_e": {"Li": 0.92, "In": 2.22, "F": -0.78}, "mean_basin_volumes_Å3": {"Li": 2.8, "In": 11.2, "F": 13.8}}, "structure": {"cell": {"a": 4.759, "b": 11.683, "c": 4.977}, "sites": [["Li", "4c", 0, 0.0551, 0.25], ["In", "4c", 0, 0.3322, 0.25], ["F", "8d", 0.2273, 0.1916, 0.0833], ["F", "8d", 0.2362, 0.0561, 0.5676]], "relaxed_in": "r²SCAN", "starting_structure": "a measured one from the Crystallography Open Database"}, "ground_state": {"method": "r²SCAN", "program": "our DFT code", "energy_above_hull_meV_per_atom": 0, "magnetic_order": "none"}, "run_times": {"this_property": ["Our DFT code, r²SCAN single point with Bader charges (24 atoms, 128 k-points): 28 s on 4 vCPUs (AMD EPYC)."]}}